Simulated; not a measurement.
{"material": "amorphous CaMgSi₂O₆", "defect": "Cu in place of Mg", "method": "These results are calculated by density functional theory, in the hybrid HSE06 unless a key names another functional. The film is modelled by 6 periodic cells, with no surface, which were chosen from 8 for a low energy, a wide gap and few dangling bonds. First the learned potential PET-MAD-S 1.6 quenched them from the melt at about 70 K/ps, with springs to keep hot anions from pairing. r²SCAN then aged each by keeping whichever of over 100 local disturbances lowered it, and r²SCAN+rVV10 relaxed it to zero stress. Plain r²SCAN then relaxed its atoms once more. Each site is a random Mg atom of a cell. The film only relaxes about the defect, and isn't melted or annealed with it, so an impurity that was there during growth may be bonded otherwise. Our plane-wave PAW DFT code relaxed each charge at fixed volume and spin, first in r²SCAN (500 eV) from distorted starts and from the neighbouring charges' structures, and then in HSE06 (450 eV) from the best of those, at the k-point (¼, ¼, ¼), with Γ too for the band edges. Spin–orbit coupling and zero-point motion are left out. Charged cells have Kumagai and Oba's correction, and vertical levels that of Gake et al., both in our own code, with the film's dielectric constants from perturbation theory in r²SCAN, at Γ in one to three of its cells.", "known_error": "In our tests, mostly on vacancies, H and main-group guests in oxides and nitrides, a site's thermodynamic level in HSE06 moved by 0.05 eV in VASP at the same structures (root mean square), by 0.2 in a cell four times as large, and by 0.2 with 60% more starts, which moved a mean of six sites by 0.1. Most hardly moved, and a few by 1 eV or more. Those starts moved HSE06's vertical levels by 0.4 eV, and formation energies in both HSE06 and r²SCAN by 0.2, apart from two sites in Si₃N₄. Where we compared them, HSE06's gaps of such cells lay from about 1.5 eV under measured ones (SiO₂ and AlN) to about 1 over (Nb₂O₅), so whether a level near an edge is in a real film's gap isn't settled.", "check_against_measurements": "In HSE06, eleven vertical levels in amorphous oxides were 0.9 eV from measured absorption, photoemission and detrapping energies (root mean square), which misses our bar of 0.6, though an absorption also has the attraction that these leave out. The error in a change was 1.2 eV, against 2.1 for predicting none. HSE06's thermodynamic levels in two silicate glasses failed against redox potentials in melts: under 80% of pairs were in order, and changes were worse than predicting none. A melt compensates each charge and these cells don't, and the errors follow the defect's charge, by about 1 eV for each unit.", "warnings": ["Some of these results are doubtful; see the notes after them."], "definitions": "A level is the Fermi level at which two relaxed charges are equal in energy, whatever barrier lies between them. A vertical level keeps the atoms of its first charge, and has no attraction between electron and hole. Each method's edges are its own highest filled and lowest empty levels of the same cell with nothing added. They can be tail states, and they and the film's own traps can lie on the miscoordinated atoms that a fast quench leaves. U is the level at which a charge gains an electron less that at which it loses one. It is given only at sites where every carrier is on or beside the defect, and the spin on the Cu changes in both steps with no bond between anions made or broken, so its mean needn't be the difference of the mean levels. A carrier counts as spread if under about half of it lies in a sphere of 15 atoms' volume. So small a cell can't hold a shallow, hydrogen-like state. A state with no unpaired electron is spin-restricted. Each method has its own state of each charge, which is the lowest that it found, except that one with a spread carrier has to be 0.7 eV lower to count, and one with a carrier trapped elsewhere 0.5 eV. Charges that weren't tried can be lower, as the film itself can trap further carriers. A bond is any contact within 0.45 Å of the covalent radii's sum that no third atom bridges at over 80°. Formation energies have the Fermi level at the method's own valence edge, and exchange atoms with fcc Cu and hcp Mg. They leave out what the glass itself gained, where undoing the defect shows a gain. If the Cu held all the change, its formal valence would be the charge plus 2. An atom's spin or share is that in its Voronoi cell.", "charges_tried": ["+1", "0", "−1"], "site": "5 of 6", "place_angstrom": [3.2, 10.95, 8.51], "bonds_of_the_Mg_that_was_there_in_r2scan": "O at 2.02, O at 2.09, O at 2.10, O at 2.14, O at 2.16 Å", "the_host_cells_atoms_by_number_of_bonds_in_r2scan": {"Ca": {"4": 1, "5": 4, "6": 5, "7": 1}, "Mg": {"4": 6, "5": 5}, "O": {"2": 14, "3": 38, "4": 14}, "Si": {"4": 22}}, "structure_before_relaxing_made_from_the_r2scan_host": {"lattice_angstrom": [[11.967, 0.106, -0.115], [0.1, 10.914, -0.026], [-0.113, -0.025, 11.559]], "positions_angstrom": {"Ca1": [10.68, 0.84, 4.93], "Ca2": [10.38, 6.93, 8.04], "Ca3": [8.0, 7.11, 5.11], "Ca4": [2.6, 7.71, 8.1], "Ca5": [9.74, 2.95, 8.78], "Ca6": [11.93, 10.57, 9.43], "Ca7": [3.13, 4.91, -0.51], "Ca8": [3.09, 10.17, 3.63], "Ca9": [3.44, 1.02, 0.13], "Ca10": [1.26, 2.29, 2.52], "Ca11": [7.05, 3.71, 0.13], "Mg12": [5.97, 0.46, 1.92], "Mg13": [1.78, 2.19, 5.85], "Mg14": [9.65, 5.8, 11.18], "Mg15": [6.1, 4.9, 3.66], "Mg16": [6.27, 10.12, 4.86], "Mg17": [2.05, 7.21, 5.06], "Mg18": [8.3, 3.96, 5.83], "Mg19": [7.77, 0.55, 7.59], "Mg20": [3.55, 5.01, 6.88], "Mg21": [0.62, 7.29, 11.26], "O22": [2.12, 6.47, 0.74], "O23": [6.1, 7.98, 6.57], "O24": [10.55, 4.26, 2.96], "O25": [1.49, 3.61, 9.68], "O26": [10.66, 9.17, 8.33], "O27": [1.07, 6.66, 6.7], "O28": [7.31, 2.41, 7.1], "O29": [11.46, 9.52, 5.84], "O30": [1.91, 4.2, 6.29], "O31": [4.59, 0.1, 9.98], "O32": [2.9, 1.54, 4.2], "O33": [6.42, 5.84, 8.71], "O34": [1.98, 8.71, 2.14], "O35": [8.31, 2.87, 2.39], "O36": [10.97, 4.6, 10.25], "O37": [9.15, 8.69, 1.79], "O38": [3.12, 3.25, 1.27], "O39": [11.46, 5.18, 5.25], "O40": [9.89, 3.03, 5.29], "O41": [0.36, 2.76, 4.46], "O42": [8.95, 1.5, 0.33], "O43": [0.95, 6.22, 9.69], "O44": [8.2, 5.08, 3.82], "O45": [7.08, 10.7, 11.12], "O46": [5.89, 6.64, 4.38], "O47": [4.18, 9.32, 7.85], "O48": [6.55, 9.13, 1.92], "O49": [1.08, 9.21, 11.2], "O50": [11.73, 1.9, 8.66], "O51": [10.8, 7.52, 0.08], "O52": [6.33, 10.57, 6.73], "O53": [4.3, 7.61, 1.7], "O54": [8.78, 5.07, 1.12], "O55": [9.37, 8.07, 6.44], "O56": [4.69, 8.96, 4.64], "O57": [5.39, 0.65, 3.81], "O58": [2.53, 6.46, 3.4], "O59": [1.98, 9.09, 5.3], "O60": [5.54, 4.67, 1.69], "O61": [5.01, 3.85, 7.72], "O62": [3.73, 5.74, 8.77], "O63": [2.35, 1.84, 7.76], "O64": [3.76, 6.78, 6.05], "O65": [5.07, 4.19, 10.42], "O66": [8.1, 4.1, 9.81], "O67": [4.42, 10.3, 1.46], "O68": [1.59, 0.3, 1.57], "O69": [5.44, 2.1, 1.11], "O70": [6.6, 9.35, 8.93], "O71": [1.49, 9.81, 7.85], "O72": [7.96, 0.22, 2.34], "O73": [9.69, 9.98, 11.12], "O74": [11.76, 4.79, 7.79], "O75": [4.74, 3.21, 3.48], "O76": [10.44, 1.24, 2.68], "O77": [5.33, 8.7, 11.15], "O78": [1.85, 0.92, 10.04], "O79": [4.78, 2.12, 5.92], "O80": [8.83, 6.58, 9.59], "O81": [9.38, 10.84, 6.54], "O82": [0.83, 0.53, 5.78], "O83": [6.37, 4.15, 5.5], "O84": [8.7, 5.12, 7.4], "O85": [11.53, 9.66, 1.51], "O86": [8.68, 0.86, 9.35], "O87": [7.88, 9.22, 4.13], "Si88": [1.13, 9.75, 1.18], "Si89": [5.02, 7.55, 5.34], "Si90": [1.34, 2.06, 9.0], "Si91": [8.97, 4.41, 2.56], "Si92": [5.87, 9.97, 10.25], "Si93": [5.93, 3.07, 6.6], "Si94": [0.62, 5.13, 6.54], "Si95": [7.99, 5.42, 8.86], "Si96": [8.51, 0.27, 10.81], "Si97": [5.75, 9.29, 7.52], "Si98": [1.03, 9.93, 6.27], "Si99": [5.13, 4.92, 9.01], "Si100": [0.3, 4.76, 9.48], "Si101": [9.05, 1.46, 1.98], "Si102": [7.99, 9.47, 2.58], "Si103": [4.65, 3.35, 1.82], "Si104": [5.11, 8.87, 1.17], "Si105": [4.47, 1.86, 4.36], "Si106": [11.04, 3.81, 4.46], "Si107": [10.33, 8.93, 0.7], "Si108": [10.13, 9.44, 6.83], "Si109": [2.72, 7.21, 2.03], "Cu110": [3.2, 10.95, 8.51]}}, "gap_in_hse06_ev": 5.66, "gap_in_r2scan_ev": 4.55, "levels": [{"charges": "+1/0", "above_valence_edge_in_hse06_ev": 0.37, "below_conduction_edge_in_hse06_ev": 5.29, "above_valence_edge_in_r2scan_ev": 0.12}, {"charges": "0/−1", "above_valence_edge_in_hse06_ev": 3.8, "below_conduction_edge_in_hse06_ev": 1.86, "above_valence_edge_in_r2scan_ev": 2.94}], "vertical_levels": [{"from_charge": "+1", "to_charge": "0", "above_valence_edge_in_hse06_ev": 1.72, "below_conduction_edge_in_hse06_ev": 3.94}, {"from_charge": "0", "to_charge": "+1", "above_valence_edge_in_hse06_ev": -0.83, "below_conduction_edge_in_hse06_ev": 6.49, "notes_on_hse06": ["Here it lies within the valence band."]}, {"from_charge": "0", "to_charge": "−1", "above_valence_edge_in_hse06_ev": 5.4, "below_conduction_edge_in_hse06_ev": 0.26}, {"from_charge": "−1", "to_charge": "0", "above_valence_edge_in_hse06_ev": 2.04, "below_conduction_edge_in_hse06_ev": 3.62}], "u_by_charge_in_hse06_ev": {"0": 3.43}, "states_in_hse06": [{"charge": "+1", "unpaired_electrons": 0, "carriers": "on or beside the defect", "lowest_of_the_charges_tried_at_fermi_levels": "below 0.37 eV", "formation_energy_in_r2scan_ev": 4.26, "correction_included_in_hse06_ev": 0.24, "bonds_of_the_added_Cu": "O at 1.81, O at 1.84, O at 1.84, O at 1.88 Å", "other_minima": [{"uncorrected_energy_over_this_in_hse06_ev": 0.03, "unpaired_electrons": 2, "carriers": "some trapped elsewhere in the film"}], "unpaired_electrons_tried_in_either_method": [0, 2], "starts": {"HSE06": 2, "r²SCAN": 15}, "largest_force_ev_per_angstrom": 0.017, "relaxed_positions_of_atoms_that_moved_over_0.15_angstrom": {"Ca1": [10.79, 0.95, 4.94], "Ca3": [8.17, 7.12, 4.99], "Ca4": [2.54, 7.56, 8.15], "Ca5": [9.63, 2.9, 8.99], "Ca7": [2.89, 4.62, -0.32], "Ca8": [3.19, 10.22, 3.53], "Ca9": [3.3, 1.21, 0.31], "Ca10": [0.46, 2.21, 1.99], "Ca11": [6.95, 3.82, 0.12], "Mg13": [1.8, 2.36, 5.41], "Mg17": [2.17, 7.45, 5.02], "O24": [10.58, 4.19, 2.79], "O25": [1.42, 3.71, 9.33], "O27": [1.18, 6.7, 6.54], "O29": [11.67, 9.77, 5.92], "O32": [3.08, 1.43, 4.32], "O36": [10.94, 4.72, 10.03], "O38": [3.24, 3.33, 1.48], "O39": [11.62, 5.2, 5.0], "O41": [0.33, 2.68, 4.2], "O43": [0.89, 6.35, 9.54], "O46": [6.03, 6.65, 4.46], "O50": [11.58, 1.79, 9.29], "O55": [9.62, 8.1, 6.24], "O59": [2.13, 9.37, 5.37], "O60": [5.69, 4.67, 1.83], "O63": [2.18, 1.03, 9.69], "O65": [4.9, 4.2, 10.46], "O71": [1.68, 9.9, 7.98], "O74": [11.72, 4.96, 7.57], "O75": [4.89, 3.18, 3.62], "O78": [1.18, 2.49, 11.5], "O79": [4.96, 2.05, 6.01], "O82": [0.95, 0.86, 6.22], "O84": [8.61, 5.24, 7.41], "Si90": [1.03, 2.2, 9.93], "Si94": [0.68, 5.19, 6.36], "Si98": [1.22, 10.2, 6.38], "Si100": [0.27, 4.89, 9.25], "Si103": [4.76, 3.37, 1.97], "Si105": [4.62, 1.8, 4.45], "Si106": [11.1, 3.83, 4.31], "Si108": [10.26, 9.48, 6.75], "Cu110": [3.22, 10.63, 8.79]}}, {"charge": "0", "unpaired_electrons": 1, "carriers": "on or beside the defect", "lowest_of_the_charges_tried_at_fermi_levels": "above 0.37 eV and below 3.80 eV", "formation_energy_in_r2scan_ev": 4.39, "bonds_of_the_added_Cu": "O at 1.91, O at 1.93, O at 1.95, O at 2.03 Å", "atoms_with_most_spin": [{"atom": "Cu110", "spin": 0.74}], "unpaired_electrons_tried_in_either_method": [1], "starts": {"HSE06": 1, "r²SCAN": 12}, "largest_force_ev_per_angstrom": 0.015, "relaxed_positions_of_atoms_that_moved_over_0.15_angstrom": {"Ca2": [10.25, 7.04, 8.11], "Ca5": [9.59, 2.92, 9.0], "Ca7": [2.86, 4.59, -0.28], "Ca8": [3.19, 10.23, 3.52], "Ca9": [3.33, 1.18, 0.22], "Ca10": [0.5, 2.21, 2.0], "Mg13": [1.77, 2.32, 5.45], "Mg15": [6.21, 4.89, 3.76], "Mg17": [2.19, 7.44, 5.0], "O24": [10.58, 4.2, 2.8], "O25": [1.37, 3.78, 9.35], "O27": [1.22, 6.68, 6.52], "O28": [7.42, 2.49, 7.21], "O29": [11.58, 9.74, 5.85], "O32": [3.08, 1.43, 4.36], "O33": [6.27, 5.87, 8.8], "O36": [10.89, 4.79, 10.01], "O38": [3.27, 3.3, 1.49], "O39": [11.63, 5.21, 4.99], "O41": [0.33, 2.69, 4.21], "O43": [0.81, 6.43, 9.5], "O50": [11.51, 1.87, 9.4], "O55": [9.54, 8.13, 6.32], "O59": [2.04, 9.36, 5.27], "O60": [5.7, 4.66, 1.84], "O63": [2.07, 1.11, 9.68], "O65": [4.89, 4.2, 10.47], "O74": [11.68, 5.0, 7.56], "O75": [4.91, 3.16, 3.63], "O78": [1.16, 2.62, 11.54], "O79": [4.98, 2.06, 6.02], "O80": [8.67, 6.71, 9.62], "O82": [0.88, 0.81, 6.19], "O84": [8.58, 5.29, 7.42], "Si90": [0.98, 2.27, 9.99], "Si94": [0.67, 5.2, 6.36], "Si95": [7.86, 5.53, 8.88], "Si98": [1.14, 10.14, 6.34], "Si99": [4.98, 4.93, 9.06], "Si100": [0.22, 4.94, 9.24], "Si103": [4.78, 3.35, 1.98], "Si105": [4.63, 1.79, 4.46], "Si106": [11.1, 3.84, 4.31], "Cu110": [3.21, 10.66, 8.76]}}, {"charge": "−1", "unpaired_electrons": 0, "carriers": "on or beside the defect", "lowest_of_the_charges_tried_at_fermi_levels": "above 3.80 eV", "formation_energy_in_r2scan_ev": 7.33, "correction_included_in_hse06_ev": 0.22, "bonds_of_the_added_Cu": "O at 1.94, O at 1.95, O at 2.23 Å", "other_minima": [{"uncorrected_energy_over_this_in_hse06_ev": 0.21, "unpaired_electrons": 0}], "unpaired_electrons_tried_in_either_method": [0, 2], "starts": {"HSE06": 2, "r²SCAN": 20}, "largest_force_ev_per_angstrom": 0.025, "relaxed_positions_of_atoms_that_moved_over_0.15_angstrom": {"Ca2": [10.25, 7.15, 8.19], "Ca5": [9.58, 2.95, 9.02], "Ca6": [12.11, 10.55, 9.26], "Ca7": [2.86, 4.54, -0.29], "Ca10": [0.58, 2.19, 2.03], "Ca11": [6.92, 3.79, 0.15], "Mg13": [1.7, 2.18, 5.53], "Mg17": [2.19, 7.32, 4.98], "Mg20": [3.4, 5.07, 6.9], "O25": [1.34, 3.84, 9.39], "O26": [10.53, 9.4, 8.25], "O27": [1.34, 6.52, 6.55], "O28": [7.37, 2.52, 7.26], "O29": [11.36, 9.66, 5.68], "O30": [1.84, 3.98, 6.34], "O31": [4.81, 0.22, 10.25], "O32": [3.05, 1.39, 4.4], "O33": [6.26, 5.88, 8.81], "O36": [10.85, 4.8, 10.06], "O38": [3.25, 3.24, 1.49], "O39": [11.62, 5.18, 5.01], "O41": [0.31, 2.65, 4.24], "O43": [0.7, 6.48, 9.48], "O45": [7.25, 10.51, 11.21], "O50": [11.5, 1.89, 9.35], "O59": [1.86, 9.22, 5.11], "O60": [5.66, 4.64, 1.86], "O63": [2.07, 1.19, 9.66], "O65": [4.89, 4.2, 10.47], "O66": [8.02, 4.25, 9.88], "O71": [1.28, 9.46, 7.72], "O73": [9.83, 10.01, 11.09], "O74": [11.61, 4.98, 7.59], "O75": [4.86, 3.14, 3.65], "O78": [1.09, 2.65, 11.56], "O79": [4.95, 2.08, 6.05], "O80": [8.65, 6.73, 9.64], "O81": [9.28, 10.94, 6.4], "O82": [0.77, 0.64, 6.13], "O84": [8.58, 5.27, 7.46], "Si90": [0.95, 2.31, 10.0], "Si95": [7.86, 5.54, 8.91], "Si99": [4.96, 4.96, 9.07], "Si100": [0.17, 4.97, 9.27], "Si103": [4.76, 3.32, 2.0], "Si105": [4.59, 1.78, 4.5], "Si108": [10.06, 9.55, 6.72], "Cu110": [3.33, 10.88, 8.68]}}], "notes_on_the_results": {"warnings": ["HSE06 often shares a hole between two O in silica, as at five of our six sites of Al there, where spin resonance finds it on one."]}}